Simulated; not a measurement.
{"formula": "Au2InBi", "space_group": "Pm", "property": "optical response and colour of a metal", "method": {"name": "r²SCAN", "program": "dft", "known_error": "In our tests on 21 metals, its reflectance near 633 nm missed the measured one by 4 percentage points in the median, but by 19 to 28 in copper, TiN and AuAl₂, and in an earlier test by 38 in VN."}, "notes": ["The spectrum is that of independent particles, without local fields or spin–orbit coupling. The free electrons' damping isn't calculated, but taken as 0.1 eV. The transitions between bands are smeared by 0.1 eV, and their lifetimes, which would smooth peaks and dips, are left out.", "A reflectance is a flat surface's at normal incidence, and the colour is that of its mirror reflection in daylight. They and ε are means over polarisations. The film is free-standing and has that mean ε, and the sunlight is AM1.5G. The sphere is far smaller than the wavelength, and a value for a range is a mean over photon energy.", "r²SCAN puts the filled d bands of Au too high, so any transitions from them begin too low, in a true metal by some tenths of an eV.", "The lowest plasmon is taken as the first energy at which ε₁ rises through zero with an ε₂ under 2, or under 5 if that zero is sharp. The strongest peak of energy loss can lie far higher. Over 8 eV ε₁ often grazes zero, so the plasmon can be many eV wide, and another zero could have counted. Its energy hasn't been tested against measurement."], "caution": "The crystal's structure or ground state is in some doubt; see the notes after the results.", "values": {"unscreened_plasma_energy_of_free_electrons_eV": 7.0, "least_unscreened_plasma_energy_over_polarisations_eV": 6.24, "polarisation_of_plasmon_and_onset": "in the direction in which the crystal conducts best", "lowest_plasmon_eV": 10.95, "interband_onset_eV": null, "reflectance_percent": {"450 nm": 74, "550 nm": 77, "633 nm": 79, "650 nm": 79}, "permittivity_at_633_nm": {"ε1": -25, "ε2": 24}, "interband_ε2": {"0.5 eV": 63, "0.75 eV": 73, "1 eV": 74, "1.25 eV": 57, "1.5 eV": 36, "2 eV": 22, "3 eV": 9.3, "5 eV": 4.2}, "plasmonic_quality_−ε1/ε2_at_633_nm": 1.1, "colour_CIELAB": {"L*": 90, "a*": 1, "b*": 2, "C*": 2}, "sunlight_absorbed_by_an_opaque_piece_percent": 22, "daylight_through_a_10_nm_film_percent": 18, "width_of_hyperbolic_range_eV": 0.0, "absorption_of_a_small_sphere_in_water_um2_per_um3": {"400 to 700 nm": 10, "700 to 1350 nm": 2.1}, "mean_interband_ε2_from_800_to_2500_nm": 63}, "structure": {"cell": {"a": 4.26, "b": 3.934, "c": 5.726, "beta": 105.59}, "sites": [["Au", "1a", 0, 0, 0], ["Au", "1b", 0.2973, 0.5, 0.3728], ["In", "1a", 0.8245, 0, 0.4739], ["Bi", "1b", 0.4723, 0.5, 0.8927]], "relaxed_in": "r²SCAN", "starting_structure": "a calculated one from the Alexandria database"}, "ground_state": {"method": "r²SCAN", "program": "dft", "energy_above_hull_meV_per_atom": 46, "magnetic_order": "none"}, "notes_on_the_results": {"notes": ["The free electrons' plasma energy is 7.00 eV (7.5 at 31° from a, 7.2 along b and 6.2 at 46° from c). The plasmon is given for light polarised in the direction in which the crystal conducts best. With the transitions between bands, the lowest plasmon lies at 10.95 eV, where that polarisation's ε₁ rises through zero and ε₂, with the free electrons' part, is 1.0.", "Up to 8 eV, the mean ε₂ of the transitions between bands has a local peak of 80 at 0.9 eV. For light polarised in the direction in which the crystal conducts best, the ε₂ of the transitions between bands is already over 1 at 0.3 eV, the lowest energy that is looked at, so no onset is given. A clear window, in which it stays under 1 just above the plasmon, is looked for only where the plasmon lies under 5 eV.", "At 633 nm, depending on the polarisation, the reflectance runs from 75 to 81%, a contrast of 6 points.", "The absorption of a small sphere of it in water has no strong, clear peak between 0.5 and 5 eV, but rises to 125 μm² per μm³ by 5 eV. The sphere's plasmon needs ε₁ near −3.5 and a small ε₂.", "The remaining notes are on the crystal's structure and ground state.", "The crystal's relaxation moved far from the starting structure.", "The crystal lies 46 meV per atom above another structure of this formula, one built by analogy with a form of Au₂SnBi, in space group Pmmn."]}, "run_times": {"this_property": ["r²SCAN single point with independent-particle optics (4 atoms, 616 k-points, 308-point k-mesh for the optics, 62 bands, k·p interpolation between the k-points): 58 s on 4 vCPUs (AMD EPYC)."]}}